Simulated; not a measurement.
{"title": "A matched pair for the selective deposition of Ru: Ru(EtCp)₂, with aniline as the inhibitor, on Ta(110) and on SiOCH", "precursor": "Ru(EtCp)₂ [bis(ethylcyclopentadienyl)ruthenium]", "inhibitor": "aniline", "series": ["Selective deposition: Ru(EtCp)₂ [bis(ethylcyclopentadienyl)ruthenium], after aniline, on two surfaces. The first is each member in turn, and the second is methylated amorphous SiO₂ (a model of SiOCH), with 2.8 Si–CH₃ and 1.4 OH per nm²"], "method": "Plane-wave PAW DFT, on periodic slabs. Learned potentials quenched any glass and proposed the poses and paths, and r²SCAN+rVV10 refined the lowest, so it gives the structures, bond lengths and charges. The other functionals' energies are single points on those structures, with hybrids only where the slab has a gap. A lower pose or path may exist, and only a few sorts of first reaction were searched. On a layer those were up to three sorts at what is left of the surface, and one attack on the inhibitor.", "known_errors": "Such calculations failed our test of whether they predict a measured selectivity. A kinetic rule, which we fixed beforehand, turned their energies into a call of growth on one surface, on the other, or with no selectivity. It was right for 22 of 50 published cases (44%), where always saying “no selectivity” is right for 25. Of the 25 selective cases it got 6 and had 3 backwards, and it called 9 of the other 25 selective. Where all the functionals agreed it was right for 19 of 38. On 24 further cases it got 11, as does that same guess. This tests the slabs, the energies and that rule together, and says nothing of any one energy's accuracy. The simpler comparisons of rates that are given here weren't tested themselves, and neither they nor the methods' agreement should be read as a forecast of whether or where a film grows. Each surface is one small, ideal patch, which is taken to stay as it is. A rate is that of the most reactive site that was found, however scarce, so a face with few such sites can seem as reactive as one with many. Steps, grain boundaries, dirt, later reactions, the precursor's decomposition in the gas and the growth of nuclei are left out, so a ratio of first steps' rates isn't a film's selectivity. This method's transition states missed our check against measurements: r²SCAN+rVV10 put 18 of 19, mostly of small molecules on silicon and metals, lower against the gas than experiments do, and was off by 0.38 eV on average (76% of their mean size, or 3.7 decades in a rate at 250 °C), and rev-vdW-DF2 by 0.30 eV (59%). A second check judged r²SCAN+rVV10's mean errors by pass marks that we fixed beforehand. Its measurements are mostly of small molecules, and its desorptions mostly of weakly bound ones, near 200 K. The 55 free-energy barriers to desorption from metals were 22% off, mostly too high, which passes, but is no better than guessing one value for all (rev-vdW-DF2 was 30% off, mostly too low, and misses). Without Au and Ag r²SCAN+rVV10's error is 32%, which would miss. The 31 on bare oxides and graphite were 18% off, which passes (rev-vdW-DF2 was 29% off, and misses). The 20 prefactors of desorption were 1.5 decades off, mostly too high, which only just passes, but is no better than guessing one value for all. The 16 free-energy barriers to a first reaction on metals were 26% off, mostly too low, which misses (rev-vdW-DF2 was 26% off, mostly too low, and misses). The 14 free-energy barriers to a layer's decomposition on metals were 51% off, mostly too high, which misses, and is no better than guessing one value for all (rev-vdW-DF2 was 50% off, and misses). The worst was four times too high, in a perfect layer that left its fragments no free site, and 3 more layers gave no value. The 10 chances that a precursor reacts at a collision were 4.2 decades off, too high in 8, which misses, and is no better than guessing one value for all (rev-vdW-DF2 was 4.0 decades off, too high in 8, and misses). About half of those references are our estimates from the dose that saturates a face, whereas the calculation is for its best site. The 12 chances that H₂ or CH₄ reacts at a collision with a metal were 1.6 decades off, too high in 12, which passes (rev-vdW-DF2 was 1.0 decades off, too high in 10, and passes). The 43 full layers' densities were 27% off, which misses. On metals the outcome was right for 42 of 43 molecules that react on heating, and 18 of 27 that leave whole, which misses. Another 5 of its slowest cases hadn't ended. No rate was checked for a precursor of Mo, Ru or Hf, on a native oxide, or for any precursor on a layer. The SiOCH slab may not be in its lowest form. ", "definitions": "Energies are electronic ones, in eV, with no zero-point term. A binding energy, a top and a reaction energy count from the surface and the molecule apart, and are negative where they lie lower. A reaction's top is its highest saddle, or what stands in for one, and its products may lie higher still. Its barrier is that top above the whole molecule's bound state, as it's given. No barrier was searched between that state and the gas or a path's start, so the desorption barrier is taken as the binding's size. A reaction's values are those of the site where its path was followed, and its product may lie lower at another. A table of the fastest reaction's rates takes each method's own fastest at each temperature. But on a layer each reaction's way in from the gas was followed too, and gives the top where it's the harder step. A star marks what is bound to the surface, and ·H a molecule or ligand that has taken up a hydrogen.", "rates": {"about": "Rates are by transition-state theory, from each named method's energies on r²SCAN+rVV10's structures, with a value for each temperature. The spread is the range of the methods' logarithms. rev-vdW-DF2 and optB88-vdW are close kin, so their agreement shows little. Gases are ideal, with their translation, rigid rotation, symmetry number and spin. Calculated vibrations are r²SCAN+rVV10's harmonic ones, of the whole molecule and of the surface's light atoms that it engages. A small imaginary one counts as real, and any under 50 cm⁻¹ is raised to that. Estimated vibrations come from a rule of ours, which turns a gas's rigid motions into soft vibrations and is fitted to calculated ones, so their prefactors are only typical ones. On 919 calculated states, most of them outside that fit, it misses the free energy's thermal part by 12% on average (about 13-fold in a rate at 280 °C), and by far more with bulky ligands, so it's shifted to match a like calculated state where there is one. For a bulky precursor that is bonded or reacting on an insulator's layer, that shift instead comes from fits of ours to how tightly its structure is held, made on about 4,000 calculated states. With each face left out in turn, they miss those states' thermal part by 5% on average (about threefold in a rate at 250 °C). They're less sure in the most crowded states, and at a top that is no saddle. On a conductor's layer the same fits are used, and are less sure, since they were made on insulators. They're corrected there by half of their mean miss on the clean face, for that precursor or else for others. Every site is taken to cover 0.2 nm², to match the calculated one, to ignore its neighbours and to trap each molecule that strikes it while it's empty. Desorption follows from that by detailed balance. “At once” marks a constant over kT/h, about 10¹³ s⁻¹, where this theory fails and no spread is given. A reaction's rate is how fast an unreacted site is converted for good, if that were its only reaction. A product can fall back until its by-product leaves, or until a further step uses it up, which is assumed to take a second. Only the time that a site spends unreacted is counted, so a rate can exceed that step's. An H atom that splits off an arriving molecule on a metal is assumed not to return. The rate includes the wait for a molecule, so it can't exceed the collisions, and methods that all reach that limit may still differ on the barrier. Tunnelling, other conformers and a weakly bound molecule's free gliding are left out, so the spread isn't the whole error. These are single steps on an ideal face, and not rates of growth.", "celsius": [150, 250, 350], "pressures_Pa": {"precursor": 10, "inhibitor": 100}}, "surfaces": {"Ta(110)": {"is": "bare Ta(110)", "work_function_eV": {"r²SCAN+rVV10": 4.98}}, "SiOCH": {"is": "methylated amorphous SiO₂ (a model of SiOCH), with 2.8 Si–CH₃ and 1.4 OH per nm²", "note": "This is one patch of 1.5 nm² of one glass, whose sites differ from each other and from other patches'. It has strained small rings, and hollows about 5 Å deep. Its methyls are all on top, where a real low-k film also has them inside, and often pores.", "slab's_band_edges_from_the_vacuum_eV": {"r²SCAN+rVV10": {"highest_filled": -7.73, "lowest_empty": -1.43}, "HSE06-D3(BJ)": {"highest_filled": -8.57, "lowest_empty": -1.24}}}}, "precursor_on_the_clean_surfaces": {"Ta(110)": {"cell": "1.23 nm², 64 atoms before the gas, 3×3 k-points and 510 eV", "doubts": ["Some of these results are doubtful; see the notes after them."], "whole_molecule": {"held_by": "3 bonds between its Ru and the face's Ta and 10 bonds between its C and the face's Ta", "shortest_distances_Å": {"its Ru to the face's Ta": 2.58, "its C to the face's Ta": 2.22}, "its_most_stretched_bond": "Ru–C, by 110%", "bader_charge_of_the_bound_molecule_e": -2.65, "binding_energy_eV": {"r²SCAN+rVV10": -4.72, "rev-vdW-DF2": -3.91, "optB88-vdW": -3.8, "spread": "0.92 eV (19%)"}, "vibrations": "calculated", "desorption": {"log10_prefactor_per_second_at_250_C": 18.8, "log10_rate_constant_per_second": {"r²SCAN+rVV10": [-38.7, -27.7, -20.2], "rev-vdW-DF2": [-29.0, -19.8, -13.6], "optB88-vdW": [-27.7, -18.8, -12.8], "spread": [11.0, 8.9, 7.4]}}}, "fastest_reaction_by_r²SCAN+rVV10_at_250_C": {"equation": "Ru(EtCp)₂ → Ru(EtCp)* + EtCp*", "doubts": ["Some of these results are doubtful; see the notes after them."], "sort": "scission of its Ru–EtCp bond", "lengths_at_its_top_Å": {"Ru–C, parting": 3.57}, "bader_charge_of_the_gas's_atoms_at_its_end_e": -2.75, "barrier_eV": {"r²SCAN+rVV10": 0.82, "rev-vdW-DF2": 0.73, "optB88-vdW": 0.61, "spread": "0.21 eV (26%)"}, "reaction_energy_eV": {"r²SCAN+rVV10": -5.47, "rev-vdW-DF2": -4.65, "optB88-vdW": -4.67, "spread": "0.82 eV (15%)"}, "vibrations": "calculated", "log10_prefactor_per_second_at_250_C": 13.9, "notes_on_the_results": {"doubts": ["One of its bonds parts where no saddle was located, so its saddle is that of another stage."]}}, "log10_rate_of_the_fastest_reaction_per_site_per_second": {"r²SCAN+rVV10": [3.7, 4.1, 4.1], "rev-vdW-DF2": [4.1, 4.1, 4.1], "optB88-vdW": [4.2, 4.1, 4.1], "spread": [0.5, 0.0, 0.0]}, "other_reactions": [{"equation": "Ru(EtCp)₂ → C₁₄H₁₇Ru* + H*, by C–H scission", "r²SCAN+rVV10": {"reaction_energy_eV": -4.95}}], "notes_on_the_results": {"doubts": ["The bound molecule has a bond far longer than in the gas (Ru–C, by 110%), so it's only loosely called whole. Its binding, and the barriers that count from it, are those of a molecule that has already opened or partly come apart."]}}, "SiOCH": {"cell": "1.45 nm², 109 atoms before the gas, 1×1 k-points and 540 eV", "whole_molecule": {"held_by": "no bond or hydrogen bond, going by distances", "shortest_distances_Å": {"its C to the face's H": 2.1}, "bader_charge_of_the_bound_molecule_e": 0.03, "binding_energy_eV": {"r²SCAN+rVV10": -0.84, "rev-vdW-DF2": -0.77, "optB88-vdW": -1.1, "HSE06-D3(BJ)": -0.97, "ωB97M-V": -0.9, "spread": "0.33 eV (39%)"}, "vibrations": "calculated", "desorption": {"log10_prefactor_per_second_at_250_C": 17.3, "log10_rate_constant_per_second": {"r²SCAN+rVV10": [8.6, 10.3, 11.4], "rev-vdW-DF2": [9.3, 10.9, 11.9], "optB88-vdW": [5.5, 7.8, 9.3], "HSE06-D3(BJ)": [7.0, 9.0, 10.3], "ωB97M-V": [7.8, 9.6, 10.8], "spread": [3.8, 3.1, 2.6]}}}, "fastest_reaction_by_r²SCAN+rVV10_at_250_C": {"equation": "O–H* + Ru(EtCp)₂ → O–Ru(EtCp)* + EtCpH", "doubts": ["Some of these results are doubtful; see the notes after them."], "sort": "exchange of its EtCp with the face's O–H", "lengths_at_its_top_Å": {"O–H, parting": 1.24, "H–C, forming": 1.35, "Ru–O, forming": 2.17}, "barrier_eV": {"r²SCAN+rVV10": 2.02, "rev-vdW-DF2": 1.98, "optB88-vdW": 1.91, "HSE06-D3(BJ)": 2.21, "ωB97M-V": 2.35, "spread": "0.44 eV (22%)"}, "reaction_energy_with_the_by_product_in_the_gas_eV": {"r²SCAN+rVV10": 1.98, "rev-vdW-DF2": 1.89, "optB88-vdW": 1.57, "HSE06-D3(BJ)": 1.96, "ωB97M-V": 2.02, "spread": "0.45 eV (23%)"}, "desorption_barrier_of_the_by_product_eV": {"r²SCAN+rVV10": 1.73, "rev-vdW-DF2": 1.62, "optB88-vdW": 1.71, "HSE06-D3(BJ)": 1.57, "ωB97M-V": 1.57, "spread": "0.16 eV (9%)"}, "vibrations": "calculated", "log10_prefactor_per_second_at_250_C": 12.2, "notes_on_the_results": {"doubts": ["A stretch of its way has no located saddle, and a higher one may lie there."]}}, "log10_rate_of_the_fastest_reaction_per_site_per_second": {"r²SCAN+rVV10": [-18.6, -14.5, -11.5], "rev-vdW-DF2": [-17.8, -13.6, -10.9], "optB88-vdW": [-13.9, -10.6, -8.3], "HSE06-D3(BJ)": [-18.7, -14.3, -11.4], "ωB97M-V": [-19.5, -15.1, -12.5], "spread": [5.6, 4.5, 4.2]}}}, "inhibitor_on_the_clean_surfaces": {"Ta(110)": {"cell": "1.23 nm², 64 atoms before the gas, 3×3 k-points and 510 eV", "whole_molecule": {"held_by": "11 bonds between its C and the face's Ta and 1 bond between its N and the face's Ta", "shortest_distances_Å": {"its C to the face's Ta": 2.32, "its N to the face's Ta": 2.31}, "its_most_stretched_bond": "C–C, by 5%", "bader_charge_of_the_bound_molecule_e": -1.3, "binding_energy_eV": {"r²SCAN+rVV10": -3.91, "rev-vdW-DF2": -3.15, "optB88-vdW": -2.86, "spread": "1.05 eV (27%)"}, "vibrations": "calculated", "desorption": {"log10_prefactor_per_second_at_250_C": 19.5, "log10_rate_constant_per_second": {"r²SCAN+rVV10": [-27.8, -18.8, -12.6], "rev-vdW-DF2": [-18.7, -11.4, -6.5], "optB88-vdW": [-15.3, -8.6, -4.1], "spread": [12.5, 10.2, 8.5]}}}, "fastest_reaction_by_r²SCAN+rVV10_at_250_C": {"equation": "aniline → C₆H₆N* + H*, by C–H scission", "doubts": ["Some of these results are doubtful; see the notes after them."], "sort": "scission of one of its C–H bonds", "lengths_at_its_top_Å": {"C–H, parting": 1.48}, "bader_charge_of_the_gas's_atoms_at_its_end_e": -2.67, "barrier_eV": {"r²SCAN+rVV10": 0.54, "rev-vdW-DF2": 0.49, "optB88-vdW": 0.51, "spread": "0.05 eV (9%)"}, "top_eV": {"r²SCAN+rVV10": -3.37, "rev-vdW-DF2": -2.66, "optB88-vdW": -2.34, "spread": "1.03 eV (31%)"}, "vibrations": "calculated", "log10_prefactor_per_second_at_250_C": 12.8, "notes_on_the_results": {"doubts": ["Its reaction energy is that of a lower form of the product, to which no way was calculated."]}}, "log10_rate_of_the_fastest_reaction_per_site_per_second": {"r²SCAN+rVV10": [5.4, 5.4, 5.3], "rev-vdW-DF2": [5.4, 5.4, 5.3], "optB88-vdW": [5.4, 5.4, 5.3], "spread": [0.0, 0.0, 0.0]}, "other_reactions": [{"equation": "aniline → NHPh* + H*, by N–H scission", "doubts": ["Some of these results are doubtful; see the notes after them."], "notes_on_the_results": {"doubts": ["Its reaction energy is that of a lower form of the product, to which no way was calculated."]}}]}, "SiOCH": {"cell": "1.45 nm², 109 atoms before the gas, 1×1 k-points and 540 eV", "whole_molecule": {"held_by": "1 hydrogen bond between its N and the face's H and 1 hydrogen bond between its H and the face's O", "shortest_distances_Å": {"its N to the face's H": 1.87, "its H to the face's O": 2.24}, "bader_charge_of_the_bound_molecule_e": 0.06, "binding_energy_eV": {"r²SCAN+rVV10": -0.93, "rev-vdW-DF2": -0.91, "optB88-vdW": -1.13, "HSE06-D3(BJ)": -1.05, "ωB97M-V": -0.98, "spread": "0.22 eV (24%)"}, "vibrations": "calculated", "desorption": {"log10_prefactor_per_second_at_250_C": 17.6, "log10_rate_constant_per_second": {"r²SCAN+rVV10": [7.8, 9.7, 10.9], "rev-vdW-DF2": [8.1, 9.9, 11.1], "optB88-vdW": [5.4, 7.8, 9.3], "HSE06-D3(BJ)": [6.3, 8.5, 9.9], "ωB97M-V": [7.2, 9.2, 10.5], "spread": [2.7, 2.1, 1.8]}}}, "fastest_reaction_by_r²SCAN+rVV10_at_250_C": {"equation": "aniline → NHPh* + H*, by N–H scission, opening one of the face's Si–O bonds", "doubts": ["Some of these results are doubtful; see the notes after them."], "sort": "scission of its N–H bond", "lengths_at_its_top_Å": {"N–H, parting": 1.48, "O–Si, parting": 1.95, "H–O, forming": 1.08, "N–Si, forming": 1.84}, "bader_charge_of_the_gas's_atoms_at_its_end_e": -0.11, "barrier_eV": {"r²SCAN+rVV10": 1.51, "rev-vdW-DF2": 1.56, "optB88-vdW": 1.6, "HSE06-D3(BJ)": 1.48, "ωB97M-V": 1.52, "spread": "0.12 eV (8%)"}, "top_eV": {"r²SCAN+rVV10": 0.58, "rev-vdW-DF2": 0.65, "optB88-vdW": 0.48, "HSE06-D3(BJ)": 0.43, "ωB97M-V": 0.53, "spread": "0.22 eV (38%)"}, "vibrations": "calculated", "log10_prefactor_per_second_at_250_C": 12.2, "notes_on_the_results": {"doubts": ["By r²SCAN+rVV10 at 250 °C its product mostly falls back, so its rate rests on the assumed further step, and would be higher if that is quicker."]}}, "log10_rate_of_the_fastest_reaction_per_site_per_second": {"r²SCAN+rVV10": [-7.3, -8.1, -7.2], "rev-vdW-DF2": [-9.6, -8.7, -7.4], "optB88-vdW": [-7.5, -7.0, -5.9], "HSE06-D3(BJ)": [-6.1, -7.3, -6.7], "ωB97M-V": [-6.7, -7.5, -7.1], "spread": [3.5, 1.7, 1.5]}, "other_reactions": [{"equation": "OH* + aniline → NHPh* + H₂O", "r²SCAN+rVV10": {"reaction_energy_with_the_by_product_in_the_gas_eV": 0.24}}]}}, "inhibitor_layers": {"Ta(110)": {"form": "a layer of C₆H₆N from aniline, held by N–Ta and C–Ta bonds (aniline → C₆H₆N* + ½ H₂)", "molecules_in_the_cell": 3, "molecules_per_nm2": 2.4, "height_Å": 3.1, "bonds_to_the_face": {"N–Ta": {"for_each_molecule": 2.0, "mean_Å": 2.19}, "C–Ta": {"for_each_molecule": 11.0, "mean_Å": 2.45}}, "share_of_the_face_hidden_from_above": 0.88, "widest_opening_from_above_Å": 1.6, "widest_opening_with_one_missing_Å": 4.9, "energy_of_adding_the_first_eV": {"r²SCAN+rVV10": -4.14, "rev-vdW-DF2": -3.45, "optB88-vdW": -3.2, "spread": "0.94 eV (23%)"}}, "SiOCH": {"form": "a layer of C₆H₆N and H from aniline, held by N–Si bonds, in which each molecule has opened one of the face's own bonds (aniline → C₆H₆N* + H*)", "doubts": ["Some of these results are doubtful; see the notes after them."], "height_Å": 5.3, "bonds_to_the_face": {"N–Si": {"for_each_molecule": 1.0, "mean_Å": 1.73}}, "hydrogen_bonds": {"the face's O–H to its N": {"for_each_molecule": 0.2, "mean_Å": 1.81}}, "share_of_the_face_hidden_from_above": 0.88, "widest_opening_from_above_Å": 2.2, "widest_opening_with_one_missing_Å": 3.1, "face's_protons_left_in_the_cell": {"O–H": 8}, "energy_of_adding_the_first_eV": {"r²SCAN+rVV10": -0.95, "rev-vdW-DF2": -0.88, "optB88-vdW": -1.04, "HSE06-D3(BJ)": -1.04, "ωB97M-V": -0.98, "spread": "0.16 eV (17%)"}, "notes_on_the_results": {"doubts": ["By r²SCAN+rVV10 this form wouldn't be taken up in 100 s at 100 Pa and then stay for a second, between 100 and 300 °C, so the layer may not form.", "Its first molecule's energy is -0.95 eV in r²SCAN+rVV10, where the separate calculation of its reactions on the clean face gave -0.54, at another site or in another pose or cell.", "The layer with a hole lies 0.5 eV above the best packing of as many molecules, and one of its face's atoms is 3.3 Å from its place on the clean face. So the hole may be more reactive than a site that was never filled."]}}}, "precursor_on_a_full_layer": {"Ta(110)": {"cell": "1.23 nm², with 103 atoms in the slab and its layer, 3×3 k-points and a cutoff of 510 eV", "whole_molecule": {"held_by": "no bond or hydrogen bond, going by distances", "shortest_distances_Å": {"its H to an inhibitor's H": 2.06}, "height_of_its_Ru_above_the_undisturbed_layer's_highest_heavy_atom_Å": 3.4, "bader_charge_of_the_bound_molecule_e": -0.03, "binding_energy_eV": {"r²SCAN+rVV10": -1.01, "rev-vdW-DF2": -0.88, "optB88-vdW": -1.16, "spread": "0.28 eV (28%)"}, "vibrations": "estimated", "desorption": {"log10_prefactor_per_second_at_250_C": 18.2, "log10_rate_constant_per_second": {"r²SCAN+rVV10": [7.6, 9.6, 11.0], "rev-vdW-DF2": [9.1, 10.9, 12.0], "optB88-vdW": [5.7, 8.1, 9.8], "spread": [3.4, 2.8, 2.2]}}}, "fastest_reaction_by_r²SCAN+rVV10_at_250_C": {"equation": "Ru(EtCp)₂ → C₁₄H₁₇Ru* + H*, by C–H scission", "doubts": ["Some of these results are doubtful; see the notes after them."], "sort": "scission of one of its C–H bonds", "lengths_at_its_top_Å": {"C–H, parting": 1.76}, "barrier_eV": {"r²SCAN+rVV10": 1.76, "rev-vdW-DF2": 1.73, "optB88-vdW": 1.83, "spread": "0.10 eV (6%)"}, "reaction_energy_eV": {"r²SCAN+rVV10": 0.0, "rev-vdW-DF2": 0.28, "optB88-vdW": 0.11, "spread": "0.28 eV"}, "vibrations": "estimated", "log10_prefactor_per_second_at_250_C": 13.3, "notes_on_the_results": {"doubts": ["By r²SCAN+rVV10 at 250 °C its H could return within a second, so its rate holds only if that H is carried off."]}}, "log10_rate_of_the_fastest_reaction_per_site_per_second": {"r²SCAN+rVV10": [-8.3, -6.9, -6.0], "rev-vdW-DF2": [-9.4, -7.8, -6.7], "optB88-vdW": [-7.3, -6.1, -5.3], "spread": [2.1, 1.7, 1.4]}}, "SiOCH": "It wasn't calculated, since this layer isn't shown to stay at any of these temperatures, by any of the methods."}, "precursor_on_a_layer_with_one_molecule_missing": {"Ta(110)": {"cell": "1.23 nm², with 90 atoms in the slab and its layer, 3×3 k-points and a cutoff of 510 eV", "whole_molecule": {"held_by": "bonding of its Ru to the face's Ta and bonding of its C to the face's Ta", "shortest_distances_Å": {"its Ru to the face's Ta": 2.42}, "height_of_its_Ru_above_the_undisturbed_layer's_highest_heavy_atom_Å": -0.6, "bader_charge_of_the_bound_molecule_e": -2.41, "binding_energy_eV": {"r²SCAN+rVV10": -2.54, "rev-vdW-DF2": -2.04, "optB88-vdW": -2.18, "spread": "0.50 eV (20%)"}, "vibrations": "estimated", "desorption": {"log10_prefactor_per_second_at_250_C": 18.0, "log10_rate_constant_per_second": {"r²SCAN+rVV10": [-12.2, -6.4, -2.5], "rev-vdW-DF2": [-6.2, -1.5, 1.6], "optB88-vdW": [-7.8, -2.9, 0.5], "spread": [6.0, 4.9, 4.1]}}}, "reactions": "No further reaction was searched, since in the learned potential the precursor reacts freely with the face itself. The products of scission of its Ru–EtCp bond didn't keep their bonds as DFT relaxed them."}, "SiOCH": "It wasn't calculated, since this layer isn't shown to stay at any of these temperatures, by any of the methods."}, "comparison": {"about": "These are calculated steps on ideal slabs, and no forecast of whether or where a film grows, even where the methods agree. A rule that we built on such steps called 22 of 50 published cases of selective deposition rightly (44%), where always saying “no selectivity” gets 25. What follows comes from the same states as the rates above. The precursor's uptake is how often an empty site gains it for at least a second. Where the bound molecule stays that long, every collision is assumed to count, less any that a calculated saddle before that state turns back. Otherwise it's the collisions times the chance of its likeliest reaction that leaves its central atom there. It has a range where a product can fall back or carry that atom off, or where the whole molecule, if it ignored its neighbours, would fill most sites but leaves within a second, as the further step that uses that state up takes a second or no time. Where r²SCAN+rVV10 has a by-product leave within that second, its calculated exit is the further step, and gives no range. By our own criterion the inhibitor stays where a lone molecule takes the layer's form within 100 s at 100 Pa, and then can't return to the gas within a second. A form that loses an H to a metal, or an acidic one to a bare metallic nitride's N or a metal's adsorbed O (whose hop to the metal is assumed), stays instead unless it's over 0.2 eV uphill in free energy, with that H adsorbed or gone as H₂ at 0.1 Pa, and always where we lack the H's energy. The layer is then taken to be complete, unless heat removes one of its molecules, or takes one over the top of a scission on a metal (other than a β hydrogen's), within a second, which may only thin it, and the precursor then has no rate. Nor has it where a form that wouldn't last crosses such a top, or loses one of two fragments other than H, sooner than it returns to the gas. Otherwise, where no form stays the surface is taken to be clean, though a few molecules may still break there, and where only another form does, whose layer wasn't calculated, the precursor has no rate. A layer is full by our own cut-off on what a further molecule gains, and a missing molecule's site is as it was before the inhibitor came. Further bonds, cross-links and reactions of a molecule's leftover ligands are left out, and only a few sorts of loss were searched. A form that has given off a by-product is assumed not to return, though on a hydroxylated oxide it might, by taking a neighbouring OH's proton.", "the_inhibitor's_fate": {"Ta(110)": {"note": "These leave out its decomposition, which has no calculated rate.", "r²SCAN+rVV10": ["stays unless it decomposes", "stays unless it decomposes", "stays unless it decomposes"], "rev-vdW-DF2": ["stays unless it decomposes", "stays unless it decomposes", "stays unless it decomposes"], "optB88-vdW": ["stays unless it decomposes", "stays unless it decomposes", "stays unless it decomposes"]}, "SiOCH": {"r²SCAN+rVV10": ["doesn't stay by the paths that were found", "doesn't stay by the paths that were found", "doesn't stay"], "rev-vdW-DF2": ["doesn't stay by the paths that were found", "doesn't stay by the paths that were found", "doesn't stay"], "optB88-vdW": ["doesn't stay by the paths that were found", "doesn't stay by the paths that were found", "doesn't stay"], "HSE06-D3(BJ)": ["doesn't stay by the paths that were found", "doesn't stay by the paths that were found", "doesn't stay"], "ωB97M-V": ["doesn't stay by the paths that were found", "doesn't stay by the paths that were found", "doesn't stay"]}}, "log10_of_the_precursor's_uptake_on_Ta(110)_over_that_on_SiOCH": {"without the inhibitor": {"r²SCAN+rVV10": ["18.8 to 22.8", 18.6, 15.6], "rev-vdW-DF2": ["19.1 to 22.0", 17.8, 15.0], "optB88-vdW": ["14.4 to 18.1", 14.7, 12.4], "spread": [4.7, 3.9, 3.2]}}, "at_250_C": {"the inhibitor": "By r²SCAN+rVV10, on Ta(110) the inhibitor stays unless it decomposes, and on SiOCH it doesn't stay by the paths that were found. On Ta(110) no rate is given for the layer's loss by heat or H₂. ", "without the inhibitor": "By r²SCAN+rVV10, on Ta(110) the precursor binds by 4.7 eV and stays, and is assumed to be taken up at every collision, which is an upper limit, as any barrier on its way in is left out. On Ta(110) its bound state already has a bond far longer than in the gas, and so is partly reacted. On SiOCH the precursor is taken up by reacting (O–H* + Ru(EtCp)₂ → O–Ru(EtCp)* + EtCpH), at under 10^-10 s⁻¹. On SiOCH part of that reaction's way has no calculated top, so the rate may be too high. Its calculated uptake is at least tenfold faster on Ta(110) by all 3 methods."}}, "run_times": {"about": "Measured hours of all the calculations that this pair draws on, most of which other records share. A card is a GPU.", "programs": ["dft", "dft", "PET-MAD-S 1.6.0", "dft-python", "simple-dftd3 1.7"], "r²SCAN+rVV10": {"core_hours": 2558.18, "card_hours": 0.04}, "rev-vdW-DF2": {"core_hours": 242.39}, "optB88-vdW": {"core_hours": 269.84}, "HSE06-D3(BJ)": {"core_hours": 0.24, "card_hours": 0.1}, "ωB97M-V": {"core_hours": 0.56, "card_hours": 0.22}, "searches, and other runs": {"core_hours": 679.48, "card_hours": 0.19}}}